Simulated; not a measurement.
{"formula": "ZnNiMnTe3", "space_group": "P2_1/m", "property": "orbital make-up of the electronic states", "method": {"name": "r²SCAN+rVV10, with Löwdin's projections of the states", "program": "our DFT code", "known_error": "In our tests on 61 crystals, our DFT code and VASP agreed within 0.05 eV on a centre and 1 point on a share nine times in ten, but another choice of orbitals often changes a share by 10 to 60% of itself, and typically moves a centre by 0.1 eV, or by 0.3 for an early metal's d and 0.7 for a metal's p."}, "notes": ["Our DFT code projects the states on free atoms' orbitals, made orthogonal by Löwdin's method, and our own script averages over energy, so counts and shares are approximate.", "A shell's centre is the mean energy of the middle 80% of its filled states, over all its element's atoms, and its marks are the means around their 10% and 90% points. Its count includes its share of the bonds, so a formally empty shell has one too.", "In our tests against measurement (in arXiv:1505.05245 and arXiv:2007.11150), r²SCAN put the d states of Zn and Cd 1.6 to 3.2 eV too high.", "Energies are from the Fermi level, and states are counted down to −12 eV, or −17 for Zn 3d, Te 5s and Te 5p. A shell may have gaps between its marks, so its centre is a mean and needn't be a level. Weight in a distant band can pull a mark far out, and the centre too.", "Densities of states are of both spins, and are converged to about 5%, except beside narrow peaks and in dips. Those at the Fermi level are averaged over about 0.1 eV, so beside a steep edge they take in its tail.", "The rest of the states lies in shells that aren't named, such as most elements' outer s, or in no orbital, as between the atoms. Most metals' empty p shells aren't projected on, so their neighbours' counts and shares take in part of that weight.", "These states are calculated without spin–orbit coupling, which would split Te 5p.", "The remaining notes are on the crystal's structure and ground state.", "r²SCAN+rVV10 can give a metal moments that are too large, or that the real one lacks, and can choose the wrong order."], "caution": "The crystal's structure or ground state is in some doubt; see the notes after the results.", "values": {"filled_shells": {"Zn 3d": {"electrons_per_atom": 10.0, "centre_eV": -7.46, "lower_mark_eV": -7.6, "upper_mark_eV": -7.3}, "Ni 3d": {"electrons_per_atom": 8.9, "centre_eV": -2.12, "lower_mark_eV": -3.9, "upper_mark_eV": -0.8}, "Mn 3d": {"electrons_per_atom": 5.5, "centre_eV": -3.28, "lower_mark_eV": -4.6, "upper_mark_eV": -1.3}, "Te 5s": {"electrons_per_atom": 1.9, "centre_eV": -11.45, "lower_mark_eV": -12.3, "upper_mark_eV": -7.1}, "Te 5p": {"electrons_per_atom": 4.6, "centre_eV": -3.02, "lower_mark_eV": -5.5, "upper_mark_eV": -0.8}}, "states_at_the_fermi_level_per_eV_per_atom": 0.36, "mean_states_per_eV_per_atom_in_ranges_from_the_fermi_level": {"−1.5 to 0 eV": 0.73, "−0.3 to 0 eV": 0.42, "0 to 0.3 eV": 0.31, "0 to 1.5 eV": 0.28}, "shares_at_the_fermi_level_percent": {"Te 5p": 52, "Ni 3d": 32, "Mn 3d": 8, "Te 5s": 1, "the rest": 6}, "states_at_the_fermi_level_per_eV_per_atom_of_its_element": {"Zn 3d": 0.007, "Ni 3d": 0.69, "Mn 3d": 0.17, "Te 5s": 0.006, "Te 5p": 0.37}}, "structure": {"cell": {"a": 7.455, "b": 3.972, "c": 10.216, "beta": 104.04}, "sites": [["Zn", "2e", 0.1154, 0.25, 0.0894], ["Ni", "2e", 0.5473, 0.25, 0.4304], ["Mn", "2e", 0.6772, 0.25, 0.6948], ["Te", "2e", 0.0538, 0.25, 0.8181], ["Te", "2e", 0.2401, 0.25, 0.4982], ["Te", "2e", 0.478, 0.25, 0.175]], "relaxed_in": "r²SCAN+rVV10", "starting_structure": "a calculated one from the Open Quantum Materials Database"}, "ground_state": {"method": "r²SCAN+rVV10", "program": "our DFT code", "energy_above_hull_meV_per_atom": 75, "magnetic_order": "ferrimagnetic", "kind_of_order_is_decided_in_this_method": false}, "notes_on_the_results": {"notes": ["Within 1.5 eV of the Fermi level the density of states, per eV and atom and averaged over about 0.1 eV, is highest (1.24) at the lower end of that range. Within 1.5 eV of the Fermi level it is lowest (0.092) at +1.15 eV.", "The remaining notes are on the crystal's structure and ground state.", "The magnetic order is undecided, since the lowest states are too close to rank with confidence."]}, "run_times": {"this_property": ["Our DFT code, r²SCAN+rVV10 single point with density of states (12 atoms, 180 k-points, 1,071-point k-mesh for the density of states, spin-polarised): 4.0 min on 16 vCPUs (Intel Xeon)."]}}